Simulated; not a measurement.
{"formula": "Li3Cu2W4O16", "space_group": "P1", "property": "orbital make-up of the electronic states", "method": {"name": "r²SCAN, with Löwdin's projections of the states", "program": "our DFT code", "known_error": "In our tests on 61 crystals, our DFT code and VASP agreed within 0.05 eV on a centre and 1 point on a share nine times in ten, but another choice of orbitals often changes a share by 10 to 60% of itself, and typically moves a centre by 0.1 eV, or by 0.3 for an early metal's d and 0.7 for a metal's p."}, "notes": ["Our DFT code projects the states on free atoms' orbitals, made orthogonal by Löwdin's method, and our own script averages over energy, so counts and shares are approximate.", "A shell's centre is the mean energy of the middle 80% of its filled states, over all its element's atoms, and its marks are the means around their 10% and 90% points. Its count includes its share of the bonds, so a formally empty shell has one too.", "What a shell has below the lowest energy that is counted, as in the 2s bands of N, O and F, is left out, so its count can be short.", "Energies are from the valence-band top, and states are counted down to −12 eV. A shell may have gaps between its marks, so its centre is a mean and needn't be a level. Weight in a distant band can pull a mark far out, and the centre too.", "The shares of the highest filled and the lowest empty state are means over any states that are degenerate with them. Those within 0.3 eV can differ, since a flatter band nearby can outweigh that state.", "The rest of the states lies in shells that aren't named, such as most elements' outer s, or in no orbital, as between the atoms. Most metals' empty p shells aren't projected on, so their neighbours' counts and shares take in part of that weight.", "These states are calculated without spin–orbit coupling, which would split W 5d.", "The remaining notes are on the crystal's structure and ground state.", "r²SCAN can choose the wrong magnetic order, or give one to a crystal that really has none."], "caution": "The crystal's structure or ground state is in some doubt; see the notes after the results.", "structure": {"cell": {"a": 5.726, "b": 6.624, "c": 7.995, "alpha": 72.12, "beta": 81.02, "gamma": 72.03}, "sites": [["Li", "1a", 0, 0, 0], ["Li", "1a", 0.1355, 0.7038, 0.7391], ["Li", "1a", 0.4951, 0.4843, 0.4864], ["Cu", "1a", 0.0634, 0.8485, 0.3642], ["Cu", "1a", 0.5691, 0.3551, 0.8742], ["W", "1a", 0.0573, 0.3969, 0.1589], ["W", "1a", 0.0734, 0.3015, 0.5779], ["W", "1a", 0.5541, 0.9029, 0.6574], ["W", "1a", 0.586, 0.8042, 0.082], ["O", "1a", 0.0483, 0.1183, 0.1852], ["O", "1a", 0.1022, 0.5793, 0.5525], ["O", "1a", 0.2023, 0.9891, 0.5891], ["O", "1a", 0.2399, 0.448, 0.9502], ["O", "1a", 0.2717, 0.3465, 0.3194], ["O", "1a", 0.3525, 0.8635, 0.93], ["O", "1a", 0.4138, 0.7561, 0.2891], ["O", "1a", 0.4231, 0.2101, 0.6529], ["O", "1a", 0.5239, 0.6126, 0.6935], ["O", "1a", 0.6083, 0.0904, 0.0406], ["O", "1a", 0.7206, 0.4999, 0.0756], ["O", "1a", 0.7256, 0.9344, 0.4545], ["O", "1a", 0.789, 0.8402, 0.8072], ["O", "1a", 0.8426, 0.3637, 0.4264], ["O", "1a", 0.8941, 0.2602, 0.7889], ["O", "1a", 0.9295, 0.7181, 0.1539]], "relaxed_in": "r²SCAN", "starting_structure": "a calculated one from the Materials Project"}, "values": {"filled_shells": {"Cu 3d": {"electrons_per_atom": 9.1, "centre_eV": -2.58, "lower_mark_eV": -5.4, "upper_mark_eV": -0.7}, "W 5d": {"electrons_per_atom": 3.1, "centre_eV": -4.74, "lower_mark_eV": -6.2, "upper_mark_eV": -2.3}, "O 2p": {"electrons_per_atom": 4.9, "centre_eV": -3.1, "lower_mark_eV": -5.8, "upper_mark_eV": -1.0}}, "shares_within_0.3_eV_of_the_valence_band_top_percent": {"O 2p": 48, "Cu 3d": 44, "W 5d": 4, "the rest": 4}, "shares_within_0.3_eV_of_the_conduction_band_bottom_percent": {"O 2p": 48, "Cu 3d": 38, "W 5d": 7, "the rest": 7}, "shares_of_the_highest_filled_state_percent": {"Cu 3d": 51, "O 2p": 43, "W 5d": 3, "the rest": 4}, "shares_of_the_lowest_empty_state_percent": {"O 2p": 47, "Cu 3d": 37, "W 5d": 10, "the rest": 6}}, "ground_state": {"method": "r²SCAN", "program": "our DFT code", "energy_above_hull_meV_per_atom": 43, "magnetic_order": "antiferromagnetic"}, "notes_on_the_results": {"notes": ["The remaining notes are on the crystal's structure and ground state.", "The ground state's band edges weren't searched for again with spin–orbit coupling, so its gap with that may be too wide.", "Without a U, the gap in r²SCAN of a compound with moments on an open d shell can be several times too narrow."]}, "run_times": {"this_property": ["Our DFT code, r²SCAN single point with density of states (50 atoms, 60 k-points, 360-point k-mesh for the density of states, spin-polarised): 13 min on 16 vCPUs (Intel Xeon)."]}}